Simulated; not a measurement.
{"formula": "LaYO2(CN2)", "space_group": "P3m1", "property": "Pockels effect", "method": {"name": "r²SCAN perturbation theory for χ⁽²⁾, the Raman tensors, the Born charges and the vibrations at Γ, in a clamped cell at 0 K and at low optical frequency", "program": "The DFT code, with our own scripts for combining those by Veithen, Gonze and Ghosez's formula", "known_error": "In our tests on ten bulk crystals with gaps over 1.5 eV in r²SCAN, a main entry was typically 16% from the measured one and 0.6 to 1.3 times it, but three or four times off against films of AlN and GaN, and other entries were rougher."}, "notes": ["r is in Voigt's notation, with x along a and z along c. Symmetry gives the entries that aren't listed, and all change sign in the inverted crystal.", "Each largest value is over all polarisations of the light and directions of the field. The field's sense, which isn't given, is the one that makes r positive, and its parts' signs follow that.", "A field E changes the refractive index n by −n³rE/2.", "The remaining notes are on the crystal's structure and ground state.", "The gap in r²SCAN is typically 20 to 30% too narrow, by our tests."], "structure": {"cell": {"a": 3.858, "c": 8.302}, "sites": [["La", "1a", 0, 0, 0], ["Y", "1b", "1/3", "2/3", 0.3595], ["C", "1c", "2/3", "1/3", 0.6724], ["O", "1a", 0, 0, 0.2935], ["O", "1b", "1/3", "2/3", 0.0881], ["N", "1c", "2/3", "1/3", 0.5246], ["N", "1c", "2/3", "1/3", 0.8205]], "relaxed_in": "r²SCAN", "starting_structure": "a calculated one from the Open Quantum Materials Database"}, "values": {"largest_r_pm_per_V": 1.47, "largest_n3r_pm_per_V": 10.9, "largest_n3r_over_the_permittivity_along_the_field_pm_per_V": 0.91, "of_the_largest_r": {"light_polarised": "at θ = 60° from z and φ = 30° from x", "field": "at θ = 77° from z and φ = −150° from x", "electrons_part_pm_per_V": 0.15, "ions_part_pm_per_V": 1.32, "clamped_permittivity_along_the_field": 12.0, "vibrations_that_give_most": [{"frequency_cm-1": 183, "part_pm_per_V": 2.46, "kinetic_energy": "60% on N, 20% on C and 18% on Y"}, {"frequency_cm-1": 211, "part_pm_per_V": -1.29, "kinetic_energy": "81% on N and 10% on La"}]}, "of_the_largest_n3r": {"light_polarised": "at θ = 51° from z and φ = 30° from x", "field": "at θ = 79° from z and φ = −150° from x", "refractive_index": 1.973, "r_pm_per_V": 1.42, "electrons_part_pm_per_V": 0.09, "ions_part_pm_per_V": 1.33, "vibrations_that_give_most": [{"frequency_cm-1": 183, "part_pm_per_V": 2.59, "kinetic_energy": "60% on N, 20% on C and 18% on Y"}, {"frequency_cm-1": 211, "part_pm_per_V": -1.47, "kinetic_energy": "81% on N and 10% on La"}]}, "r_pm_per_V": {"r22": 0.93, "r51": -0.85, "r13": 0.4, "r33": 0.08}, "electrons_parts_pm_per_V": {"r22": 0.3, "r51": 0.14, "r13": 0.18, "r33": 0.28}, "ions_parts_pm_per_V": {"r22": 0.63, "r51": -0.99, "r13": 0.22, "r33": -0.21}, "refractive_indices_for_light_polarised": {"across c": 1.875, "along c": 2.164}}, "ground_state": {"method": "r²SCAN", "program": "dft", "energy_above_hull_meV_per_atom": 31, "magnetic_order": "none"}, "notes_on_the_results": {"notes": ["The electrons' response keeps r²SCAN's own gap, which is about 4.3 eV on its k-mesh, though a mesh can miss the band edges. The cell is clamped, as above its acoustic resonances, so the part that a piezoelectric strain adds is left out.", "The ratio of n³r to the clamped permittivity along the field is largest for about the same light and field as n³r. That permittivity is 12.0."]}, "run_times": {"this_property": ["r²SCAN DFPT Raman tensors and χ⁽²⁾ with their ground state (7 atoms, 32 k-points, 147-point k-mesh for the density and further k-points of its own for the field's response): 20 s on 16 vCPUs (Intel Xeon).", "r²SCAN DFPT Γ-point phonons, permittivity and Born charges with their ground state (7 atoms, 108 k-points, further k-points of its own for the field's response): 12 s on 16 vCPUs (AMD EPYC).", "Together these used 8.5 vCPU-minutes."]}}